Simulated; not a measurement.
{"formula": "Y2V2Ge2C", "space_group": "I4/mmm", "property": "magnetic moments under pressure", "method": {"name": "r²SCAN, from cells of slightly less and more volume with the shape and atoms relaxed, at 0 K", "program": "dft", "known_error": "In our tests of r²SCAN on three strongly magnetic metals, the net moment's fall with pressure was within 12% of the measured one in two of them, but three times too small in YFe₂, and in 29 crystals whose d ln m/d ln V was 1 or more, another meta-GGA found no magnetic order in half, and typically differed by a factor of two in the rest."}, "notes": ["The remaining notes are on the crystal's structure and ground state.", "r²SCAN can give a metal moments that are too large, or that the real one lacks, and can choose the wrong order."], "caution": "The crystal's structure or ground state is in some doubt; see the notes after the results.", "structure": {"cell": {"a": 4.083, "c": 14.76}, "sites": [["Y", "4e", 0, 0, 0.1653], ["V", "4c", 0, 0.5, 0], ["Ge", "4e", 0, 0, 0.3774], ["C", "2a", 0, 0, 0]], "relaxed_in": "r²SCAN", "starting_structure": "a calculated one from the Alexandria database"}, "values": {"log_moment_slope_with_log_volume": 1.52, "hydrostatic_bulk_modulus_GPa": 108}, "ground_state": {"method": "r²SCAN", "program": "dft", "energy_above_hull_meV_per_atom": 7, "magnetic_order": "antiferromagnetic"}, "notes_on_the_results": {"notes": ["With 2% less and more volume (steps of 0.02 in ln V), and the shape and atoms relaxed, in the same magnetic order, the pressure changes by +2.28 and −2.05 GPa, which is a bulk modulus of 108 GPa. Each 1% of volume changes a by 0.30% and c by 0.39%.", "The integral of the spin density's size, which is 0.45 μB per atom, changes by −3.06% when squeezed and by +3.03% when stretched, so d ln m/d ln V is 1.52.", "The remaining notes are on the crystal's structure and ground state.", "In its magnetic order, a distortion shifts atoms by up to 0.03 Å, which is averaged out in the structure that is given."]}, "run_times": {"this_property": ["r²SCAN relaxation in a fixed cell, 7 runs (28 atoms, 200 k-points, spin-polarised): from 3.6 min (4 steps) to 16 min (5 steps) on 16 vCPUs, summing to 56 min."]}}